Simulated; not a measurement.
{"material": "amorphous Al₆₁Hf₃₃Ti₆ oxide", "family": "amorphous high-κ oxides", "design": {"base": "Al", "second": "Ti", "second_percent": 6, "third": "Hf", "third_percent": 33, "fourth": null, "fourth_percent": 0, "nitrogen": 0}, "nominal_atomic_percent": {"Al": 22.63, "Hf": 12.24, "O": 62.89, "Ti": 2.23}, "method": "One cell of this glass, which learned potentials quenched from the melt and DFT then relaxed. One cell's values scatter about the glass's. Springs kept the hot anions from pairing. So fast a quench leaves more disorder than a real glass has, and the composition may really crystallise or unmix. VASP then calculated the cells in r²SCAN+rVV10 at one k-point, without spin. A cell counts as relaxed if no force is over 0.15 eV/Å. A learned potential proposes how the ions follow a strain or a field, and directions in which it slides are pinned. That can leave one cell's modulus a fifth too high. The moduli are Voigt's averages, an upper bound. Neighbours are counted within 1.32 times the cation's usual distance to its three nearest anions, and their means are over the cations. The mean bond length averages each kind of bond's median. The formation energy is from the elements' crystals and molecules, whose runs had their own cutoff and k-meshes, with no correction. The electrons' responses are plain r²SCAN's. The spectrum is of independent electrons on a finer mesh, with the empty bands raised by HSE06's shift. Tauc's line is fitted where α is 30,000 to 200,000 per cm, and no gap is given where it ends well below the cells' lowest transitions. The index is at 633 nm, from ε∞ in a finite field, with that spectrum's dispersion.", "check_against_measurements": {"summary": "Against measurements on dense films and bulk glasses of oxides and oxynitrides, this method's mean error, and its root-mean-square error in a change, were: density 1% low and 5% (45 cases); Young's modulus 18% low and 21% (29 cases); index 1% high and 3% (34 cases); dielectric constant κ 3% low and 37% (76 cases); Tauc gap 13% low and 23% (31 cases, and 1 with no value). Over amorphous materials of all sorts, they were 1% high and 2% for 50 bond lengths, and 1% high and 13% for 53 coordination numbers. No formation energy or thermal conductivity was compared.", "properties": {"density": {"bar": "met", "least_change_taken_as_resolved": "12%"}, "Young's modulus": {"bar": "missed, with an error in a change of 21% (23% among films), against a bar of 11% and 64% for predicting no change", "least_change_taken_as_resolved": "26%"}, "refractive index": {"bar": "missed, with an error in a change of 4.1% among films, against a bar of 3.5% and 19% for predicting no change", "least_change_taken_as_resolved": "7%"}, "dielectric constant κ": {"bar": "missed, with an error in a change of 37% (45% among films), against a bar of 15% and 90% for predicting no change", "least_change_taken_as_resolved": "57%"}, "Tauc gap": {"bar": "missed, with an error in a change of 23%, against a bar of 9% and 39% for predicting no change", "least_change_taken_as_resolved": "26%"}, "mean bond length": {"bar": "missed, with an error in a change of 2.7% among films, against a bar of 2% and 22% for predicting no change", "least_change_taken_as_resolved": "4%"}, "mean coordination number": {"bar": "missed, with an error in a change of 13% (15% among films), against a bar of 10% and 69% for predicting no change", "least_change_taken_as_resolved": "17%"}}}, "atoms_in_the_cell": {"Al": 22, "Hf": 12, "O": 61, "Ti": 2}, "density_g_per_cm3": 5.721, "youngs_modulus_gpa": 163.289, "mean_coordination": 5.306, "mean_bond_length_angstrom": 1.948, "formation_energy_ev_per_atom": -3.396, "static_dielectric_constant": 12.177, "refractive_index": 1.882, "tauc_gap_ev": 4.425, "bulk_modulus_gpa": 120.57, "shear_modulus_gpa": 64.071, "electronic_dielectric_constant": 3.457, "hse06_gap_between_levels_at_gamma_ev": 4.228, "failures": [], "structure_from_the_learned_potential": {"cubic_cell_side_angstrom": 10.361, "positions_angstrom": {"Al": [[7.443, 4.44, 2.279], [0.654, 4.829, 6.195], [2.398, 0.147, 6.638], [1.958, 8.147, 8.801], [1.851, 9.168, 1.003], [0.546, 3.455, 3.015], [2.856, 9.221, 3.773], [3.924, 1.91, 9.056], [0.412, 2.505, 7.54], [5.137, 2.769, 3.667], [7.561, 6.915, 4.803], [4.781, 7.444, 2.963], [1.1, 6.0, 0.493], [3.658, 4.247, 5.235], [9.382, 9.234, 3.29], [9.006, 6.651, 2.393], [10.079, 1.18, 0.971], [0.961, 3.262, 10.091], [6.032, 9.623, 3.988], [9.333, 5.609, 8.642], [0.133, 1.086, 4.955], [4.943, 8.465, 0.124]], "Hf": [[10.059, 8.155, 6.334], [8.481, 3.902, 4.968], [3.845, 4.595, 1.812], [6.908, 0.622, 10.054], [3.266, 7.141, 6.34], [5.41, 1.544, 6.587], [6.699, 6.136, 10.257], [7.971, 1.465, 3.085], [6.245, 4.607, 7.391], [6.478, 8.847, 7.375], [3.288, 4.711, 8.588], [1.679, 6.413, 3.593]], "O": [[2.801, 0.262, 1.543], [3.23, 8.742, 10.103], [8.781, 1.794, 4.88], [8.287, 9.731, 9.372], [7.335, 5.469, 5.921], [2.025, 4.453, 2.806], [0.852, 1.053, 6.673], [2.62, 8.883, 7.301], [3.514, 7.619, 4.394], [7.971, 8.048, 6.317], [3.617, 0.948, 7.626], [1.706, 3.835, 7.385], [4.095, 2.566, 2.238], [1.077, 7.676, 0.01], [9.035, 3.432, 2.821], [4.485, 9.319, 2.955], [5.0, 1.555, 0.002], [4.314, 5.147, 6.643], [6.825, 2.953, 6.38], [6.188, 7.758, 4.034], [5.784, 1.049, 3.301], [5.917, 4.588, 1.275], [10.352, 2.157, 9.189], [0.246, 8.636, 8.213], [2.694, 0.036, 4.959], [1.281, 7.495, 5.384], [2.47, 6.519, 8.18], [7.699, 4.893, 8.747], [0.65, 2.666, 1.328], [1.02, 2.376, 4.266], [9.167, 7.559, 4.024], [6.086, 8.003, 9.224], [5.11, 7.689, 6.747], [2.676, 5.227, 0.186], [4.847, 3.077, 8.075], [0.229, 4.898, 9.748], [4.263, 2.567, 5.233], [9.11, 8.318, 1.587], [7.839, 5.639, 3.525], [2.663, 2.94, 9.632], [8.209, 5.606, 1.137], [5.159, 5.406, 9.094], [3.369, 6.501, 2.346], [10.293, 4.899, 4.536], [10.097, 6.117, 7.118], [6.84, 3.238, 3.551], [6.289, 0.474, 8.136], [8.225, 1.521, 0.91], [9.676, 3.582, 6.661], [10.104, 9.716, 4.955], [5.8, 9.85, 0.858], [8.717, 7.061, 9.476], [5.516, 7.242, 1.268], [1.618, 8.536, 2.699], [0.456, 10.073, 0.305], [2.279, 5.322, 5.344], [0.321, 6.124, 2.062], [5.886, 10.129, 5.713], [9.838, 0.546, 2.659], [4.595, 4.575, 3.78], [7.7, 9.853, 3.471]], "Ti": [[9.536, 8.623, 10.048], [4.447, 0.774, 1.727]]}}, "structure_relaxed_by_dft": {"cubic_cell_side_angstrom": 10.338, "positions_angstrom": {"Al": [[7.437, 4.437, 2.27], [0.637, 4.777, 6.202], [2.391, 0.139, 6.651], [1.954, 8.113, 8.792], [1.831, 9.165, 0.998], [0.556, 3.452, 3.074], [2.858, 9.18, 3.795], [3.98, 1.876, 9.028], [0.396, 2.484, 7.632], [5.131, 2.774, 3.651], [7.555, 6.908, 4.798], [4.778, 7.405, 2.947], [0.979, 5.996, 0.474], [3.605, 4.238, 5.187], [9.399, 9.241, 3.233], [8.976, 6.649, 2.395], [10.095, 1.277, 0.827], [1.084, 3.381, 10.161], [6.048, 9.601, 3.958], [9.267, 5.599, 8.575], [0.098, 1.109, 5.026], [4.929, 8.445, 0.121]], "Hf": [[10.052, 8.139, 6.291], [8.432, 3.874, 4.97], [3.811, 4.571, 1.806], [6.893, 0.649, 10.019], [3.269, 7.115, 6.344], [5.398, 1.528, 6.534], [6.673, 6.122, 10.228], [7.983, 1.472, 3.015], [6.198, 4.602, 7.355], [6.484, 8.84, 7.358], [3.276, 4.659, 8.553], [1.679, 6.398, 3.59]], "O": [[2.804, 0.276, 1.496], [3.217, 8.713, 10.082], [8.741, 1.774, 4.865], [8.243, 9.713, 9.3], [7.319, 5.472, 5.916], [2.068, 4.437, 2.927], [0.828, 1.029, 6.739], [2.623, 8.849, 7.304], [3.518, 7.548, 4.365], [7.972, 8.033, 6.299], [3.628, 0.934, 7.603], [1.68, 3.802, 7.405], [4.077, 2.557, 2.237], [1.063, 7.663, 0.015], [9.023, 3.43, 2.825], [4.475, 9.292, 2.952], [5.041, 1.596, 0.022], [4.277, 5.12, 6.621], [6.811, 2.957, 6.342], [6.188, 7.745, 4.014], [5.788, 1.052, 3.282], [5.894, 4.583, 1.287], [0.072, 2.17, 9.327], [0.245, 8.607, 8.182], [2.759, 0.016, 4.991], [1.308, 7.515, 5.346], [2.476, 6.485, 8.198], [7.64, 4.881, 8.718], [0.705, 2.719, 1.385], [1.019, 2.352, 4.32], [9.17, 7.56, 4.012], [6.06, 7.974, 9.195], [5.132, 7.647, 6.724], [2.449, 5.021, 0.223], [4.865, 3.057, 8.035], [0.132, 4.9, 9.699], [4.243, 2.574, 5.208], [9.111, 8.293, 1.561], [7.834, 5.63, 3.526], [2.714, 2.88, 9.59], [8.185, 5.613, 1.133], [5.099, 5.372, 9.11], [3.351, 6.494, 2.261], [10.264, 4.839, 4.546], [10.069, 6.108, 7.066], [6.83, 3.236, 3.535], [6.238, 0.484, 8.114], [8.207, 1.593, 0.846], [9.633, 3.541, 6.714], [10.102, 9.72, 4.917], [5.788, 9.831, 0.841], [8.681, 7.057, 9.423], [5.523, 7.238, 1.27], [1.611, 8.538, 2.697], [0.455, 10.062, 0.251], [2.241, 5.325, 5.384], [0.305, 6.074, 2.08], [5.91, 10.092, 5.688], [9.808, 0.565, 2.538], [4.589, 4.588, 3.764], [7.71, 9.837, 3.425]], "Ti": [[9.509, 8.623, 9.989], [4.45, 0.77, 1.724]]}}, "run_times": ["melt and quench on the learned potential PET-MAD-S 1.6 (with VASP's single points, to correct its pressure), 6 runs (97 to 100 atoms): 6,306 to 8,208 s each on 4 vCPUs (AMD EPYC).", "r²SCAN+rVV10 relaxation in VASP, 6 runs (97 to 100 atoms): 224 to 560 s each on 16 vCPUs (AMD EPYC, Intel Xeon).", "r²SCAN response to a field in VASP, 4 runs (97 to 100 atoms): 687 to 1,494 s each on 16 vCPUs (AMD EPYC, Intel Xeon).", "r²SCAN+rVV10 force constants in VASP, 4 runs (97 to 100 atoms): 517 to 817 s each on 16 vCPUs (AMD EPYC, Intel Xeon).", "r²SCAN+rVV10 elastic constants in VASP, 6 runs (97 to 100 atoms): 1,036 to 1,247 s each on 16 vCPUs (AMD EPYC, Intel Xeon).", "HSE06 levels in VASP, 4 runs (97 to 100 atoms): 128 to 271 s each on 16 vCPUs (AMD EPYC, Intel Xeon).", "r²SCAN optical spectrum in VASP, 4 runs (97 to 100 atoms): 459 to 897 s each on 16 vCPUs (AMD EPYC, Intel Xeon)."]}